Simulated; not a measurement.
{"film": "amorphous Ga–Zn oxide (Ga:Zn = 1:1)", "defect": "one added H", "method": "Plane-wave PAW DFT in VASP 6.6.1, with the potentials In_d, Ga_d_GW, Zn, O and H, at 450 eV, in a periodic amorphous cell of about 72 metal atoms, made self-consistent at the one k-point (¼, ¼, ¼). Each run begins with a rough one in PBEsol, which in a charged cell gives a BRMIX warning, as it starts from neutral atoms. Every run is a single point at a structure that r²SCAN relaxed in our DFT code, in a cell that a learned potential had quenched. A defect's structure is a minimum from a search about one site. It needn't be the lowest there, nor its charge the stable one. The cell has one defect for about 100 O, and a uniform background cancels any charge. Its O are matched to the perfect film's by the least movement, which also names any vacant site, and a distance from the defect is from the nearest of that site and its H. The O K edge is the absorption of X-rays by one O's 1s electron, in the dipole approximation, as the mean of three polarisations. The cell is made self-consistent, without spin, with a whole 1s electron or half of one taken from that O and from the cell, in the meta-GGA r²SCAN or LAK. With that density held, the empty levels are found at four special k-points. A line's energy is its level, plus the cost in total energy of the whole hole in the same functional, plus one constant for each method, which puts crystalline ZnO's highest peak at 537.6 eV, the median of seven published spectra, which span 1.1 eV. Lines are Gaussians, 1 eV wide at half height, and there are no vibrations or excitations of a second electron. Everything is for 528 to 548 eV. The edge is where the cross-section first reaches 0.25 Mb, the mean energy is weighted by it, and a peak is a maximum that stands out by 3% of the highest. An initial-state shift is the depth of r²SCAN's 1s level with no hole, less the mean in the perfect cell. For that, the levels of the half of the atoms that lie furthest from the defect are aligned with the perfect cell's. The O is the hydroxyl's, or at a vacancy the one within 4 Å whose level the vacancy changes most, up or down. It's compared with the O at the same site of the perfect film. A film's spectrum would be the mean over all its O. The initial-state shifts aren't corrected for the charged defect's periodic images or background. In, Ga and Zn count as bonded to O within 2.65, 2.35 and 2.5 Å, and to H within 2.45, 2.2 and 2.25, and H to O within 1.3.", "film's_making": "The film is modelled by 8 cubic, periodic and stoichiometric cells of 162 atoms, with no surface and no hydrogen of their own. A learned potential cooled each from a melt, at 10 K/ps from 1,900 to 700 K, at no pressure. r²SCAN relaxed the cells to zero pressure, though a cube keeps a shear stress of about 1 GPa, and aged them: it put a vacancy (neutral, and +2) or a proton at each O, or a hydride beside each metal atom, relaxed, undid that and relaxed again, and kept any form that was over 0.04 eV lower with no O–O or metal–metal bond. A wider search can still find lower ones. A sputtered or ALD film isn't made so, and its structure may differ.", "known_errors": "At three sites in r²SCAN with a whole hole, a 3×3×3 mesh in place of the four k-points changed the cross-section by 1% on average, and moved the edge and peaks by at most 0.1 eV, though a faint peak can come or go. No larger cell was tried, and no second code has repeated a spectrum.", "lab_check": "Six measured peaks of crystalline β-Ga₂O₃, In₂O₃ and Mg(OH)₂ were compared with our nearest ones. On the scale that we had fixed beforehand, from the highest peaks of ZnO and MgO, r²SCAN's with a whole hole were 1.0 eV off on average, or 30% of the peaks' spacing, which misses our bar of 15%. That matched different peaks of MgO, so after seeing the spectra we set the scale here on ZnO alone. On it the miss is 0.5 eV (15%) with a whole hole in either functional, which is no fresh test. Half a hole does as well on the oxides, but gives no separate first peak in the hydroxide. The heights weren't checked, and we found no measured spectrum of a film like these or of a defect.", "series": "O K edges: added H atoms in amorphous Ga–Zn oxide (Ga:Zn = 1:1)", "cell": {"name": "cell 5, site 85", "atoms_with_no_defect": "Ga36 Zn36 O90", "side_Å": 12.7, "film's_density_g/cm³": 5.17}, "charge": "+1", "hydrogen_is": "a hydroxyl", "atoms_within_4_Å_of_the_defect_or_described_below,_by_their_numbers_in_this_cell,_xyz_in_Å": "H 162: 0.00 0.00 0.00; O 146: -0.50 0.66 -0.59; O 85: 0.95 -1.13 0.65; Ga 34: -2.28 0.14 -0.23; Zn 54: 0.62 2.32 -0.46; Zn 64: 0.27 -0.37 -2.44; O 128: -1.99 -0.99 1.13; Ga 28: 2.56 -0.23 0.68; O 131: 2.22 1.53 0.28; O 72: -0.46 -2.01 -1.76; Ga 9: 1.05 -2.46 -0.69; O 87: 1.97 -1.30 -1.91; Zn 58: 0.74 -1.60 2.59; O 94: 0.77 1.35 -3.01; Ga 7: -1.72 -2.82 1.04; O 78: -3.19 -0.70 -1.54; Zn 45: -1.81 -0.85 3.10; O 109: -3.32 1.61 0.19; O 123: -0.62 3.68 0.20; O 104: 2.74 -0.53 2.51; O 118: -0.26 -3.76 0.39; O 125: -0.11 -0.23 3.83; O 122: -1.62 2.31 2.62; Ga 16: -2.24 -2.35 -2.16", "O": "atom 146", "is": "a hydroxyl's O", "neighbours_(and_how_many_O_each_metal_has)": "Ga at 1.89 Å (4 O), Zn at 2.01 Å (4 O), Zn at 2.25 Å (4 O); H at 1.011 Å", "from_the_defect_Å": 1.01, "in_the_perfect_film": "Ga at 1.81 Å (4 O), Zn at 1.90 Å (4 O), Zn at 1.98 Å (4 O)", "moved_from_there_Å": 0.62, "initial-state_shift_in_r²SCAN_eV": 1.03, "of_which_the_change_from_the_perfect_film_eV": 1.4, "absorption_in_the_perfect_film": {"cross-section_in_Mb_at_every_0.5_eV_from_528_eV": {"r²SCAN, whole hole": "0.00 0.00 0.00 0.00 0.00 0.00 0.01 0.06 0.15 0.31 0.52 0.74 0.89 0.97 1.02 0.97 1.03 1.09 1.05 0.94 0.77 0.60 0.52 0.52 0.50 0.45 0.41 0.40 0.40 0.39 0.37 0.35 0.32 0.31 0.32 0.34 0.33 0.32 0.35 0.36 0.35", "r²SCAN, half a hole": "0.00 0.00 0.00 0.00 0.00 0.01 0.04 0.09 0.18 0.29 0.42 0.58 0.72 0.83 0.86 0.92 1.13 1.28 1.33 1.26 1.06 0.86 0.77 0.72 0.67 0.61 0.56 0.52 0.49 0.48 0.47 0.42 0.39 0.39 0.41 0.39 0.36 0.39 0.41 0.39 0.37", "LAK, whole hole": "0.00 0.00 0.00 0.00 0.00 0.00 0.02 0.07 0.18 0.35 0.56 0.75 0.85 0.92 0.97 0.96 1.05 1.10 1.02 0.87 0.70 0.56 0.48 0.48 0.47 0.43 0.40 0.40 0.40 0.38 0.36 0.32 0.30 0.30 0.31 0.33 0.32 0.32 0.35 0.36 0.35"}, "peaks_in_eV_(and_Mb)": {"r²SCAN, whole hole": "534.9 (1.02), 536.5 (1.09)", "r²SCAN, half a hole": "537.0 (1.33)", "LAK, whole hole": "536.4 (1.10)"}, "edge_eV": {"r²SCAN, whole hole": 532.33, "r²SCAN, half a hole": 532.35, "LAK, whole hole": 532.23}, "mean_energy_eV": {"r²SCAN, whole hole": 538.52, "r²SCAN, half a hole": 538.89, "LAK, whole hole": 538.46}}, "absorption_with_the_defect": {"cross-section_in_Mb_at_every_0.5_eV_from_528_eV": {"r²SCAN, whole hole": "0.00 0.00 0.00 0.00 0.00 0.00 0.00 0.00 0.00 0.00 0.03 0.09 0.23 0.42 0.59 0.67 0.75 0.89 1.05 1.23 1.31 1.31 1.41 1.61 1.43 1.08 0.85 0.67 0.56 0.47 0.39 0.34 0.33 0.29 0.25 0.23 0.24 0.24 0.24 0.28 0.31", "r²SCAN, half a hole": "0.00 0.00 0.00 0.00 0.00 0.00 0.00 0.00 0.00 0.02 0.05 0.12 0.23 0.34 0.43 0.50 0.61 0.73 0.79 0.91 1.05 1.03 1.04 1.17 1.36 1.59 1.68 1.57 1.28 0.92 0.67 0.55 0.48 0.40 0.34 0.32 0.32 0.31 0.32 0.34 0.35", "LAK, whole hole": "0.00 0.00 0.00 0.00 0.00 0.00 0.00 0.00 0.00 0.01 0.03 0.09 0.22 0.41 0.57 0.65 0.73 0.90 1.07 1.24 1.26 1.24 1.39 1.57 1.38 1.02 0.81 0.66 0.55 0.47 0.40 0.35 0.33 0.30 0.25 0.24 0.24 0.24 0.24 0.27 0.30"}, "peaks_in_eV_(and_Mb)": {"r²SCAN, whole hole": "539.5 (1.61)", "r²SCAN, half a hole": "540.9 (1.68)", "LAK, whole hole": "539.5 (1.57)"}, "edge_eV": {"r²SCAN, whole hole": 534.06, "r²SCAN, half a hole": 534.1, "LAK, whole hole": 534.08}, "mean_energy_eV": {"r²SCAN, whole hole": 539.53, "r²SCAN, half a hole": 540.33, "LAK, whole hole": 539.54}}, "change_from_the_perfect_film_eV": {"edge": {"r²SCAN, whole hole": 1.73, "r²SCAN, half a hole": 1.75, "LAK, whole hole": 1.85}, "mean energy": {"r²SCAN, whole hole": 1.01, "r²SCAN, half a hole": 1.44, "LAK, whole hole": 1.08}}, "run_times": ["r²SCAN ground state, with core levels and field gradients, in VASP, 2 runs (162 to 163 atoms): 321 to 818 s each on 16 vCPUs (AMD EPYC).", "r²SCAN single point with a core hole, and its absorption at that density, in VASP, 2 runs (162 to 163 atoms): 1,815 to 2,798 s each on 16 vCPUs (AMD EPYC, Intel Xeon).", "r²SCAN single point with half a core hole, and its absorption at that density, in VASP, 2 runs (162 to 163 atoms): 1,678 to 1,800 s each on 16 vCPUs (AMD EPYC, Intel Xeon).", "LAK single point with a core hole, and its absorption at that density, in VASP, 2 runs (162 to 163 atoms): 1,745 to 2,297 s each on 16 vCPUs (AMD EPYC, Intel Xeon).", "LAK ground state, with core levels and field gradients, in VASP, 2 runs (162 to 163 atoms): 539 to 547 s each on 16 vCPUs (AMD EPYC, Intel Xeon)."]}